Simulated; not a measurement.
{"formula": "DyTl3", "space_group": "Pm-3m", "property": "optical response and colour of a metal", "method": {"name": "r²SCAN", "program": "our DFT code", "known_error": "In our tests on 21 metals, its reflectance near 633 nm missed the measured one by 4 percentage points in the median, but by 19 to 28 in copper, TiN and AuAl₂, and in an earlier test by 38 in VN."}, "notes": ["The spectrum is that of independent particles, without local fields or spin–orbit coupling. The free electrons' damping isn't calculated, but taken as 0.1 eV. The transitions between bands are smeared by 0.1 eV, and their lifetimes, which would smooth peaks and dips, are left out.", "A reflectance is a flat surface's at normal incidence, and the colour is that of its mirror reflection in daylight. They and ε are means over polarisations. The film is free-standing and has that mean ε, and the sunlight is AM1.5G. The sphere is far smaller than the wavelength, and a value for a range is a mean over photon energy.", "The 4f electrons of Dy are held in the core, so every transition from or to them is missing.", "The lowest plasmon is taken as the first energy at which ε₁ rises through zero with an ε₂ under 2, or under 5 if that zero is sharp. The strongest peak of energy loss can lie far higher. Over 8 eV ε₁ often grazes zero, so the plasmon can be many eV wide, and another zero could have counted. Its energy hasn't been tested against measurement.", "The remaining notes are on the crystal's structure and ground state.", "Dy is calculated as trivalent, with its 4f electrons held in the core, so their moment and levels are left out. Its PAW file is pslibrary's, regenerated with an added f projector that was set by agreement with VASP.", "The ground state's values with spin–orbit coupling are our DFT code's without it, plus the changes that VASP finds in r²SCAN, since our DFT code can't add it with our PAW files that hold 4f electrons in the core."], "caution": "The crystal's structure or ground state is in some doubt; see the notes after the results.", "structure": {"cell": {"a": 4.717}, "sites": [["Dy", "1a", 0, 0, 0], ["Tl", "3c", 0, 0.5, 0.5]], "relaxed_in": "r²SCAN", "starting_structure": "a calculated one from the Materials Project"}, "values": {"unscreened_plasma_energy_of_free_electrons_eV": 6.51, "lowest_plasmon_eV": 10.9, "interband_onset_eV": null, "reflectance_percent": {"450 nm": 65, "550 nm": 72, "633 nm": 76, "650 nm": 75}, "permittivity_at_633_nm": {"ε1": -20, "ε2": 19}, "interband_ε2": {"0.5 eV": 141, "0.75 eV": 52, "1 eV": 41, "1.25 eV": 35, "1.5 eV": 27, "2 eV": 17, "3 eV": 10, "5 eV": 5.9}, "plasmonic_quality_−ε1/ε2_at_633_nm": 1.0, "colour_CIELAB": {"L*": 88, "a*": 0, "b*": 6, "C*": 6}, "sunlight_absorbed_by_an_opaque_piece_percent": 24, "daylight_through_a_10_nm_film_percent": 24, "absorption_of_a_small_sphere_in_water_um2_per_um3": {"400 to 700 nm": 16, "700 to 1350 nm": 2.8}, "mean_interband_ε2_from_800_to_2500_nm": 49}, "ground_state": {"method": "r²SCAN", "program": "our DFT code", "energy_above_hull_meV_per_atom": 0, "magnetic_order_without_4f_moments": "none"}, "notes_on_the_results": {"notes": ["With the transitions between bands, the lowest plasmon lies at 10.90 eV, where the mean ε₁ rises through zero and ε₂, with the free electrons' part, is 0.53.", "The mean ε₂ of the transitions between bands is already over 1 at 0.3 eV, the lowest energy that is looked at, so no onset is given. A clear window, in which it stays under 1 just above the plasmon, is looked for only where the plasmon lies under 5 eV.", "The absorption of a small sphere of it in water has no strong, clear peak between 0.5 and 5 eV, but rises to 84 μm² per μm³ by 5 eV. The sphere's plasmon needs ε₁ near −3.5 and a small ε₂.", "The remaining notes are on the crystal's structure and ground state.", "Learned potentials relaxed some other structures of this formula and put them higher, and DFT didn't calculate them, so one may still be lower."]}, "run_times": {"this_property": ["Our DFT code, r²SCAN single point with independent-particle optics (4 atoms, 9×9×9 k-mesh, 35 empty bands): 88 s on 4 vCPUs (AMD EPYC)."]}}